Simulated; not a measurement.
{"formula": "PdSe6Br2", "space_group": "P-1", "property": "infrared spectrum", "method": {"name": "r²SCAN+rVV10, from the harmonic vibrations at Γ and the Born charges, with the response to a field in r²SCAN", "program": "dft", "known_error": "In our tests of r²SCAN on 200 measured infrared and Raman lines of 41 crystals, half of the frequencies were within 1.6% and nine in ten within 7%, soft ones worst, but no intensity was compared with a measurement."}, "notes": ["By symmetry, the optical modes are 12Ag, seen in Raman spectra alone; and 12Au, seen in infrared spectra alone.", "Only a few kinds of bond are examined in naming a mode's motion, so it may also stretch others.", "The lines are at their harmonic, transverse frequencies. Stability away from Γ wasn't calculated. Intensities are areas, averaged over directions and for a mole of the formula as it's written. A relative one has the largest as 100, and is null where symmetry forbids the line. Only the main shares of the kinetic energy are given."], "caution": "Some of these results are doubtful; see the notes after them.", "structure": {"cell": {"a": 4.367, "b": 7.592, "c": 8.025, "alpha": 66.25, "beta": 87.29, "gamma": 80.66}, "sites": [["Pd", "1a", 0, 0, 0], ["Se", "2i", 0.065, 0.5177, 0.7607], ["Se", "2i", 0.156, 0.73, 0.2859], ["Se", "2i", 0.1749, 0.2142, 0.4879], ["Br", "2i", 0.4026, 0.831, 0.8674]], "relaxed_in": "r²SCAN+rVV10", "starting_structure": "a calculated one from the Materials Project"}, "values": {"infrared_active_lines": 12, "strongest_line_cm-1": 94, "its_intensity_km_per_mol": 45.9, "total_intensity_km_per_mol": 268, "highest_polar_longitudinal_frequency_cm-1": 274, "lines": [{"frequency_cm-1": 51, "symmetry": "Ag", "relative_intensity": null, "raman_active": true, "kinetic_energy": "Se 61%, Br 39%"}, {"frequency_cm-1": 55, "symmetry": "Ag", "relative_intensity": null, "raman_active": true, "kinetic_energy": "Se 63%, Br 37%"}, {"frequency_cm-1": 57, "symmetry": "Au", "relative_intensity": 57, "raman_active": false, "kinetic_energy": "Br 43%, Se 41%, Pd 16%"}, {"frequency_cm-1": 63, "symmetry": "Ag", "relative_intensity": null, "raman_active": true, "kinetic_energy": "Se 59%, Br 41%"}, {"frequency_cm-1": 67, "symmetry": "Ag", "relative_intensity": null, "raman_active": true, "kinetic_energy": "Se 83%, Br 17%"}, {"frequency_cm-1": 77, "symmetry": "Au", "relative_intensity": 92, "raman_active": false, "kinetic_energy": "Br 49%, Se 31%, Pd 21%"}, {"frequency_cm-1": 82, "symmetry": "Ag", "relative_intensity": null, "raman_active": true, "kinetic_energy": "Br 60%, Se 40%"}, {"frequency_cm-1": 89, "symmetry": "Au", "relative_intensity": 54, "raman_active": false, "kinetic_energy": "Pd 42%, Br 40%, Se 18%"}, {"frequency_cm-1": 94, "symmetry": "Au", "relative_intensity": 100, "raman_active": false, "kinetic_energy": "Se 44%, Br 42%"}, {"frequency_cm-1": 100, "symmetry": "Au", "relative_intensity": 17, "raman_active": false, "kinetic_energy": "Se 81%, Br 17%"}, {"frequency_cm-1": 101, "symmetry": "Ag", "relative_intensity": null, "raman_active": true, "kinetic_energy": "Se 95%"}, {"frequency_cm-1": 126, "symmetry": "Ag", "relative_intensity": null, "raman_active": true, "kinetic_energy": "Se 99%"}, {"frequency_cm-1": 127, "symmetry": "Au", "relative_intensity": 66, "raman_active": false, "kinetic_energy": "Se 80%, Pd 17%"}, {"frequency_cm-1": 133, "symmetry": "Au", "relative_intensity": 11, "raman_active": false, "kinetic_energy": "Se 65%, Pd 30%"}, {"frequency_cm-1": 176, "symmetry": "Ag", "relative_intensity": null, "raman_active": true, "kinetic_energy": "Br 96%"}, {"frequency_cm-1": 200, "symmetry": "Ag", "relative_intensity": null, "raman_active": true, "kinetic_energy": "Se 97%", "motion": "stretches Pd–Se"}, {"frequency_cm-1": 210, "symmetry": "Au", "relative_intensity": 26, "raman_active": false, "kinetic_energy": "Se 92%", "motion": "stretches Se–Se"}, {"frequency_cm-1": 223, "symmetry": "Ag", "relative_intensity": null, "raman_active": true, "kinetic_energy": "Se 100%", "motion": "stretches Se–Se"}, {"frequency_cm-1": 227, "symmetry": "Au", "relative_intensity": 6, "raman_active": false, "kinetic_energy": "Se 60%, Pd 38%", "motion": "stretches Pd–Se"}, {"frequency_cm-1": 238, "symmetry": "Au", "relative_intensity": 89, "raman_active": false, "kinetic_energy": "Se 81%", "motion": "stretches Se–Se"}, {"frequency_cm-1": 240, "symmetry": "Ag", "relative_intensity": null, "raman_active": true, "kinetic_energy": "Se 100%", "motion": "stretches Se–Se"}, {"frequency_cm-1": 259, "symmetry": "Au", "relative_intensity": 53, "raman_active": false, "kinetic_energy": "Pd 46%, Se 34%, Br 20%"}, {"frequency_cm-1": 274, "symmetry": "Au", "relative_intensity": 13, "raman_active": false, "kinetic_energy": "Se 81%", "motion": "stretches Se–Se"}, {"frequency_cm-1": 275, "symmetry": "Ag", "relative_intensity": null, "raman_active": true, "kinetic_energy": "Se 100%", "motion": "stretches Se–Se"}]}, "ground_state": {"method": "r²SCAN+rVV10", "program": "dft", "energy_above_hull_meV_per_atom": 4, "magnetic_order": "none"}, "notes_on_the_results": {"notes": ["The second strongest line, at 77 cm⁻¹, is 92% as strong as the strongest, so a small error could make them change places.", "The Born charges, as means over directions and each element's atoms, are 0.45 for Pd, 0.39 for Se and −1.39 for Br. A line's dipole needn't follow from the mean Born charges, since their principal values run from 0.13 to 0.92 for Pd, from −0.23 to 1.44 for Se and from −1.82 to −1.13 for Br.", "The remaining notes are on the crystal's structure and ground state.", "In our tests on compounds of Rh, Ir, Pd, Pt or Au with oxygen or a halogen, so narrow a gap in r²SCAN+rVV10 was typically 45 to 65% narrower than HSE06's, which may itself be too wide."]}, "run_times": {"this_property": ["r²SCAN+rVV10 finite-difference Γ-point phonons with their ground state (9 atoms, 96 k-points): 2.9 min on 16 vCPUs (Intel Xeon).", "r²SCAN DFPT permittivity and Born charges with their ground state (9 atoms, 96 k-points, further k-points of its own for the field's response): 61 s on 16 vCPUs (AMD EPYC).", "Together these used 62 vCPU-minutes."]}}